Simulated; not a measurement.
{"formula": "NbCo4In", "space_group": "F-43m", "property": "optical response and colour of a metal", "method": {"name": "r²SCAN", "program": "dft", "known_error": "In our tests on 21 metals, its reflectance near 633 nm missed the measured one by 4 percentage points in the median, but by 19 to 28 in copper, TiN and AuAl₂, and in an earlier test by 38 in VN."}, "notes": ["The spectrum is that of independent particles, without local fields or spin–orbit coupling. The free electrons' damping isn't calculated, but taken as 0.1 eV. The transitions between bands are smeared by 0.1 eV, and their lifetimes, which would smooth peaks and dips, are left out.", "A reflectance is a flat surface's at normal incidence, and the colour is that of its mirror reflection in daylight. They and ε are means over polarisations. The film is free-standing and has that mean ε, and the sunlight is AM1.5G. The sphere is far smaller than the wavelength, and a value for a range is a mean over photon energy. The dip is the lowest clear local minimum from 390 to 750 nm, and its place is only rough.", "These are the figures of the magnetic order that is given, and can change much with that order. The plasma energy and colour can be far off if the moments are false.", "The lowest plasmon is taken as the first energy at which ε₁ rises through zero with an ε₂ under 2, or under 5 if that zero is sharp. The strongest peak of energy loss can lie far higher. Over 8 eV ε₁ often grazes zero, so the plasmon can be many eV wide, and another zero could have counted. Its energy hasn't been tested against measurement.", "The remaining notes are on the crystal's structure and ground state.", "r²SCAN puts the magnetic metals Cr, Fe and Co too low in energy beside many of their compounds, so one that has been made can seem unstable, most of all where that element is among its competing phases.", "r²SCAN can give a metal moments that are too large, or that the real one lacks, and can choose the wrong order."], "structure": {"cell": {"a": 6.834}, "sites": [["Nb", "4a", 0, 0, 0], ["Co", "16e", 0.6259, 0.6259, 0.6259], ["In", "4c", 0.25, 0.25, 0.25]], "relaxed_in": "r²SCAN", "starting_structure": "a calculated one from the Alexandria database"}, "values": {"unscreened_plasma_energy_of_free_electrons_eV": 2.38, "lowest_plasmon_eV": 15.15, "interband_onset_eV": null, "reflectance_percent": {"450 nm": 57, "550 nm": 55, "633 nm": 57, "650 nm": 58}, "permittivity_at_633_nm": {"ε1": -1.4, "ε2": 23}, "dip_in_reflectance": {"wavelength_nm": 520, "reflectance_percent": 50}, "interband_ε2": {"0.5 eV": 79, "0.75 eV": 75, "1 eV": 70, "1.25 eV": 43, "1.5 eV": 35, "2 eV": 23, "3 eV": 20, "5 eV": 8.7}, "plasmonic_quality_−ε1/ε2_at_633_nm": 0.06, "colour_CIELAB": {"L*": 79, "a*": 4, "b*": -2, "C*": 5}, "sunlight_absorbed_by_an_opaque_piece_percent": 38, "daylight_through_a_10_nm_film_percent": 21, "absorption_of_a_small_sphere_in_water_um2_per_um3": {"400 to 700 nm": 12, "700 to 1350 nm": 3.7}, "mean_interband_ε2_from_800_to_2500_nm": 61}, "ground_state": {"method": "r²SCAN", "program": "dft", "energy_above_hull_meV_per_atom": 79, "magnetic_order": "ferromagnetic"}, "notes_on_the_results": {"notes": ["The mean ε₁ first rises through zero at 0.23 eV, but with an ε₂ of 122 that is too damped to count as a plasmon. The lowest zero that is sharp, or has little loss, is the plasmon at 15.15 eV.", "The mean ε₂ of the transitions between bands is already over 1 at 0.3 eV, the lowest energy that is looked at, so no onset is given. A clear window, in which it stays under 1 just above the plasmon, is looked for only where the plasmon lies under 5 eV.", "The absorption of a small sphere of it in water has no strong, clear peak between 0.5 and 5 eV, but rises to 60 μm² per μm³ by 5 eV. The sphere's plasmon needs ε₁ near −3.5 and a small ε₂.", "The remaining notes are on the crystal's structure and ground state.", "The search of magnetic orders also led to another form, with space group R3m and 13.32 Å³ per atom, which is 3 meV per atom lower."]}, "run_times": {"this_property": ["r²SCAN single point with independent-particle optics (6 atoms, 10×10×10 k-mesh, 102 bands, k·p interpolation between the k-points, spin-polarised): 63 s on 4 vCPUs (AMD EPYC)."]}}